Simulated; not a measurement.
{"formula": "Li2ZnGe", "space_group": "F-43m", "property": "relaxed structure and formation energy", "method": {"name": "r²SCAN", "program": "dft", "known_error": "On alloys and other crystals with few anions or none in our tests, it missed measured formation enthalpies by 0.05 eV per atom and volumes by 1.5% on average. Its competing phases and elements may have used one too. Put on one zero, their energies agreed within 0.13 meV per atom in nine of ten, but about one magnetic run in fifty ended in another state."}, "notes": ["A learned potential took the relaxation's first steps, and DFT finished it. No distortion of lower symmetry was looked for, except any that an order of spins or orbitals brings, so the crystal may be unstable against one.", "The hull is built from a list of measured and predicted phases of these elements, in the same method. Most of those were relaxed by a learned potential and then loosely by DFT, which in a few left the potential's cell as it was.", "A label such as Li1 counts that element's sites, in the structure's order.", "The formation energy is relative to bcc Li, hcp Zn and diamond Ge.", "A real form can lie above another if it is made at high pressure or temperature. DFT can also misrank two forms, as r²SCAN puts rutile above anatase, and hcp Co above bcc."], "caution": "Some of these results are doubtful; see the notes after them.", "values": {"formation_energy_eV_per_atom": -0.361, "energy_above_hull_meV_per_atom": 25, "cohesive_energy_eV_per_atom": 2.49, "band_gap_eV": 0.29, "gap_is_direct": false, "least_direct_gap_eV": 0.97, "density_g_per_cm3": 4.45, "volume_Å3_per_atom": 14.18, "magnetic_order": "none", "dimensions_of_bonding": 3, "is_polar": false, "nearest_neighbours_Å": {"Li–Ge": 2.64, "Li–Li": 2.64, "Li–Zn": 2.64}, "neighbours": {"Li1": "4 Li at 2.64 Å, 4 Ge at 2.64 Å and 6 Zn at 3.05 Å", "Li2": "4 Zn at 2.64 Å, 4 Li at 2.64 Å and 6 Ge at 3.05 Å", "Zn": "10 Li (4 at 2.64 and 6 at 3.05 Å) and 4 Ge at 2.64 Å", "Ge": "10 Li (4 at 2.64 and 6 at 3.05 Å) and 4 Zn at 2.64 Å"}, "lowest_mixture_of_other_formulas": [{"formula": "Li5Zn2Ge2", "space_group": "P-3m1", "share_of_atoms": 0.75, "formation_energy_eV_per_atom": -0.37, "structure_is_by_analogy": true}, {"formula": "LiZnGe", "space_group": "P-6m2", "share_of_atoms": 0.25, "formation_energy_eV_per_atom": -0.272, "structure_is_from": "the Materials Project"}], "energy_above_that_mixture_meV_per_atom": -15}, "measured": ["Measured at an unlisted temperature: a = 6.114 Å (Solid State Sciences 8, 208, 2006; COD 1528672). The relaxed volume is 0.7% smaller.", "Measured on Li2ZnGe (low-temperature β, Li2ZnSi type, P-3m1): density 3.77 g/cm³ (X-ray density, X-ray diffraction).", "Measured: volume 14.28 Å³/atom (diffraction)."], "structure": {"cell": {"a": 6.099}, "sites": [["Li", "4a", 0, 0, 0], ["Li", "4c", 0.25, 0.25, 0.25], ["Zn", "4b", 0.5, 0.5, 0.5], ["Ge", "4d", 0.75, 0.75, 0.75]], "relaxed_in": "r²SCAN", "before_relaxation": {"source": "a measured one from the Crystallography Open Database", "space_group": "F-43m", "cell": {"a": 6.114}, "sites": [["Li", "4a", 0, 0, 0], ["Li", "4c", 0.25, 0.25, 0.25], ["Zn", "4b", 0.5, 0.5, 0.5], ["Ge", "4d", 0.75, 0.75, 0.75]]}}, "notes_on_the_results": {"notes": ["With a gap as narrow as this crystal's, r²SCAN can put the wrong valley lowest, as it does in Ge.", "The crystal lies 25 meV per atom above another structure of this formula, one from the Materials Project in space group P-3m1. That structure has a formation energy of −0.386 eV per atom and 16.1 Å³ per atom, and is listed with 16 atoms in its primitive cell. On its own mesh of k-points, that structure's gap is zero in r²SCAN. The Materials Project or the COD lists a sample in that space group.", "The relaxed crystal is itself among the listed phases, one from the Materials Project, and the Materials Project or the COD lists a sample in its space group.", "No moments survive from a start with parallel spins.", "The band gap is indirect, from Γ to X. The least direct gap lies at Γ.", "In r²SCAN, a gap as narrow as this crystal's is often half the real one, or less."]}, "run_times": {"relaxation_and_ground_state": ["r²SCAN single point, 5 runs (4 atoms): from 2 s (6×6×6 k-mesh, light settings) to 3 s (6×6×6 k-mesh, spin-polarised, light settings) on 4 vCPUs (AMD EPYC), summing to 14 s.", "r²SCAN relaxation (4 atoms, 7×7×7 k-mesh, 4 steps): 3 s on 4 vCPUs (AMD EPYC).", "r²SCAN single point with band energies, 2 runs (4 atoms, 7×7×7 k-mesh): 2 s (bands at 12 k-points) and 3 s (bands at 84 k-points) on 4 vCPUs (AMD EPYC).", "Together these used 88 vCPU-seconds."]}}